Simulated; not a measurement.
{"series": "Guests making the same hops into vacancies of amorphous ZrB₂, in which only the guest changes", "guest": "Li", "host": "amorphous ZrB₂", "what": "One Li atom on a site of Zr, hopping into a vacancy of that site's element beside it. A real glass needn't diffuse by vacancies, which can close up, above all when it's warm.", "method": "Plane-wave PAW DFT in our DFT code, in neutral cells at the host's own lattice, with a Gaussian smearing of 0.1 eV and no vibrational terms. r²SCAN relaxed the atoms to about 0.025 eV/Å, and ran climbing-image elastic bands to 0.06, at the one k-point (¼, ¼, ¼) and without the program's default test that a top has only one unstable direction. Its energies are single points with a search for lower electronic states, on a shifted 2×2×2 mesh, with a smooth cutoff centred on 510 eV, and are extrapolated to no smearing. PBEsol and RPBE have the same structures, scaled to the host's volume in that functional, with no relaxation or search of their own, so a very low barrier can come out negative. They start from r²SCAN's state, or for a foreign guest from V to Ni afresh, with a moment on it.", "search": "The learned potential PET-MAD-S 1.6 tried 24 random vacancies, each with up to three of its nearest like atoms. 23 stayed open at both ends of a hop with a barrier, and each took its easiest such hop. r²SCAN ran 12 of them for the host's own atom, and these are among those that it confirmed. So they aren't a fair sample of all its sites, and probably favour that atom over a guest. A guest starts from that atom's band. The potential also relaxed three bowed paths for it, and r²SCAN ran the lowest that went another way, if that was about as low. Other neighbours' hops, and the vacancy's way back round the guest, weren't tried.", "definitions": "The substitution energy is that of exchanging a host atom for the guest, with both elements as reservoirs. It and the binding count from any lower state to which the host relaxed once its atom was put back (host_settled_by_eV). A vacancy's formation energy is against its own element too. The binding is positive where the guest makes the vacancy cheaper to form. The barrier is the path's top over its start. The activation over the host's own atom is the guest's barrier, less that atom's on the same hop and less the binding. An element's reference is its crystal, relaxed in each functional: body-centred cubic Li; hexagonal close-packed Zr. A rate is (kT/h) exp(−barrier/kT), with that prefactor assumed, for a guest that is already at the start. It ignores the hop back, and so is no rate of diffusion. Neighbours lie within 0.45 Å of the sum of the two covalent radii. Charges and volumes are Bader's, and are null where the program warned of unstable basins at or beside the guest, and for Be, whose charges proved erratic. Moments are Hirshfeld's, and in a host that is otherwise no magnet a small one on the cell alone may be an artefact. atoms_near lists those within 3.6 Å of the guest, by their x, y and z from it in Å. band is at the one k-point, and gives each image's distance of the guest from its start in Å, and its energy in eV. Of the other bands, an unfinished one was usually stopped as too high, so its top is no saddle, and one to no well ends under 0.05 eV below its top. band's_warnings are the program's own codes. estimated_change_at_a_relaxed_volume_eV comes from the pressures and the bulk modulus, and isn't included in any value.", "lab_check": "This sort of host hasn't been checked. In metallic glasses, changes between guests in the main method's mean activation over the host's own atom missed those in measured activation energies of diffusion by 105% of their size.", "known_errors": "Sites differ, and one guest's barriers in one host scatter by a median 60% of their mean. A missed path leaves a barrier too high. Twice as many bowed paths from another seed moved 48 barriers by a mean of 0.000 eV (0.0% of their mean size). Going from the one k-point to the mesh moved 1309 barriers of voids and vacancies by a mean of 0.05 eV (5% of their mean size), and a 3×3×3 mesh then moved 16 voids' barriers by a mean of 0.02 eV (1% of their mean size). VASP's r²SCAN, on the same structures, differed from 23 barriers by a mean of 0.005 eV (0.5% of their mean size). The test of a top's order left 13 voids' barriers unchanged, 12 of them in metallic glasses. Three more, in trial cells of nitrides, gave no comparison, as the repeat found a lower start. No larger cell was tried.", "the_host": {"cells": "3 periodic cells with no surface, chosen from four or five for a low energy and no strong Bragg peak, though so small a cell can be partly ordered or demixed. Learned potentials quenched them from the melt (NEP89, under 1 GPa, at about 9 and 40 K/ps). The learned PET-MAD-S 1.6 annealed each briefly and kept whichever of 600 or more local disturbances, swaps of unlike atoms among them, lowered it, and r²SCAN relaxed it to about zero stress. Such a glass can still settle further, and a deposited film can be more porous, less pure or crystalline.", "atoms_in_a_cell": {"B": 80, "Zr": 40}, "in_r²SCAN_without_spin": {"density_g_cm3": 5.58, "one_cell's_rough_bulk_modulus_GPa": 190, "states_at_the_Fermi_level_per_eV_and_atom": 0.25, "mean_Bader_charges_e": {"B": -0.79, "Zr": 1.57}}}, "over_the_hops": {"on_Zr_sites": {"substitution_energy_eV": {"count": 4, "mean": {"r²SCAN": 1.7, "PBEsol": 1.91, "RPBE": 1.66}, "r²SCAN's_range": [1.28, 2.0], "r²SCAN's_standard_error": 0.15, "methods'_agreement_beyond_0.05_eV": {"on_each_member's_sign": {"agree": 4, "disagree": 0}, "on_each_pair's_order": {"agree": 5, "disagree": 1}}}, "binding_to_the_vacancy_eV": {"count": 4, "mean": {"r²SCAN": 0.08, "PBEsol": 0.09, "RPBE": 0.09}, "r²SCAN's_range": [-0.05, 0.32], "r²SCAN's_standard_error": 0.08, "methods'_agreement_beyond_0.05_eV": {"on_each_member's_sign": {"agree": 1, "disagree": 0, "too_close_to_tell": 3}, "on_each_pair's_order": {"agree": 3, "disagree": 0, "too_close_to_tell": 3}}}, "barrier_eV": {"count": 4, "mean": {"r²SCAN": 0.25, "PBEsol": 0.32, "RPBE": 0.26}, "r²SCAN's_range": [0.18, 0.31], "r²SCAN's_standard_error": 0.03, "methods'_agreement_beyond_0.05_eV": {"on_each_member's_sign": {"agree": 4, "disagree": 0}, "on_each_pair's_order": {"agree": 3, "disagree": 0, "too_close_to_tell": 3}}}, "activation_over_the_host's_own_atom_eV": {"count": 4, "mean": {"r²SCAN": -1.12, "PBEsol": -1.17, "RPBE": -1.16}, "r²SCAN's_range": [-1.4, -0.72], "r²SCAN's_standard_error": 0.14, "methods'_agreement_beyond_0.05_eV": {"on_each_member's_sign": {"agree": 4, "disagree": 0}, "on_each_pair's_order": {"agree": 6, "disagree": 0}}}}}, "hops": [{"hop": 1, "cell": 1, "between_sites_of": "Zr", "barrier_eV": {"r²SCAN": 0.28, "PBEsol": 0.32, "RPBE": 0.27}, "end_over_start_eV": {"r²SCAN": -0.31, "PBEsol": -0.25, "RPBE": -0.29}, "substitution_energy_eV": {"r²SCAN": 1.76, "PBEsol": 1.97, "RPBE": 1.68}, "binding_to_the_vacancy_eV": {"r²SCAN": 0.32, "PBEsol": 0.29, "RPBE": 0.3}, "activation_over_the_host's_own_atom_eV": {"r²SCAN": -1.13, "PBEsol": -1.17, "RPBE": -1.14}, "barrier_of_the_host's_own_atom_eV": {"r²SCAN": 1.09, "PBEsol": 1.2, "RPBE": 1.11}, "vacancy's_formation_energy_with_no_guest_eV": {"r²SCAN": 4.15, "PBEsol": 4.43, "RPBE": 3.87}, "log10_of_the_hop's_rate_per_s": {"100 °C": {"r²SCAN": 9.1, "PBEsol": 8.6, "RPBE": 9.2, "spread": 0.6}, "400 °C": {"r²SCAN": 11.1, "PBEsol": 10.8, "RPBE": 11.1, "spread": 0.3}}, "in_r²SCAN": {"with_no_vacancy": {"distance_from_the_site_Å": 0.2, "neighbours": {"B": {"count": 4, "shortest_Å": 2.38, "mean_Å": 2.48}, "Zr": {"count": 6, "shortest_Å": 2.87, "mean_Å": 3.17}}, "charge_e": 0.87, "volume_Å³": 3.5, "moment_μB": 0.0}, "at_the_start": {"neighbours": {"B": {"count": 4, "shortest_Å": 2.33, "mean_Å": 2.4}, "Zr": {"count": 5, "shortest_Å": 3.0, "mean_Å": 3.18}}, "charge_e": 0.87, "volume_Å³": 3.7, "moment_μB": 0.0, "atoms_near": "B -1.23 -0.59 -1.89; B 1.84 0.57 -1.36; B -0.50 -2.06 -1.21; B 2.25 -0.89 -0.53; B 1.19 -2.23 -0.65; B 1.00 0.95 2.28; B -2.20 -1.43 -0.83; B -1.92 2.11 0.20; Zr 1.51 -1.61 2.02; Zr 0.09 2.90 1.02; Zr 1.01 -1.00 -2.84; B 0.03 -3.18 0.22; Zr 2.88 1.21 0.71; Zr -3.41 0.23 0.49; B 0.39 -0.10 3.44; B 2.35 2.12 -1.48; B -2.22 2.04 1.84"}, "at_the_top": {"neighbours": {"B": {"count": 3, "shortest_Å": 2.14, "mean_Å": 2.25}, "Zr": {"count": 4, "shortest_Å": 2.83, "mean_Å": 3.2}}, "charge_e": 0.87, "volume_Å³": 3.7, "moment_μB": 0.0, "atoms_near": "B -0.98 -1.45 -1.23; B 2.15 -0.26 -0.69; B -1.68 1.34 0.94; B -1.21 2.49 -0.19; Zr 0.32 2.17 1.79; B -2.56 1.21 -0.40; B -0.23 -2.85 -0.50; B -1.95 -2.26 -0.15; B 2.60 1.30 -0.78; B 2.53 -1.71 0.15; B -1.00 -0.77 -2.79; Zr 1.28 -1.82 -2.16; B 2.19 0.48 -2.23; B 1.25 0.19 3.00; B 0.45 3.25 -0.33; B 1.47 -3.05 0.02; B 2.14 2.65 0.14; Zr -3.15 -0.57 1.19; Zr 3.13 0.42 1.41; B -1.98 1.25 2.57"}, "moving_most_across_the_top": "the guest", "at_the_end": {"neighbours": {"B": {"count": 7, "shortest_Å": 2.29, "mean_Å": 2.43}, "Zr": {"count": 5, "shortest_Å": 3.0, "mean_Å": 3.2}}, "charge_e": 0.87, "volume_Å³": 3.2, "moment_μB": 0.0}, "jump_Å": 2.59, "neighbours_left_behind": 6, "other_atoms_that_moved_over_1_Å": [], "band": [[0.0, 0.0], [0.5, 0.12], [1.1, 0.26], [1.4, 0.2], [1.9, -0.06], [2.3, -0.28], [2.6, -0.37]], "moved_with_spin": false, "rise_in_the_cell's_pressure_from_start_to_top_GPa": 0.21, "estimated_change_at_a_relaxed_volume_eV": {"barrier": 0.01}}}, {"hop": 2, "cell": 1, "between_sites_of": "Zr", "barrier_eV": {"r²SCAN": 0.25, "PBEsol": 0.38, "RPBE": 0.28}, "end_over_start_eV": {"r²SCAN": -0.09, "PBEsol": -0.03, "RPBE": -0.04}, "substitution_energy_eV": {"r²SCAN": 2.0, "PBEsol": 2.32, "RPBE": 1.98}, "binding_to_the_vacancy_eV": {"r²SCAN": -0.05, "PBEsol": 0.04, "RPBE": 0.01}, "activation_over_the_host's_own_atom_eV": {"r²SCAN": -1.4, "PBEsol": -1.61, "RPBE": -1.44}, "barrier_of_the_host's_own_atom_eV": {"r²SCAN": 1.7, "PBEsol": 1.94, "RPBE": 1.72}, "vacancy's_formation_energy_with_no_guest_eV": {"r²SCAN": 3.8, "PBEsol": 4.2, "RPBE": 3.57}, "log10_of_the_hop's_rate_per_s": {"100 °C": {"r²SCAN": 9.5, "PBEsol": 7.8, "RPBE": 9.2, "spread": 1.7}, "400 °C": {"r²SCAN": 11.3, "PBEsol": 10.3, "RPBE": 11.1, "spread": 1.0}}, "in_r²SCAN": {"with_no_vacancy": {"distance_from_the_site_Å": 0.1, "neighbours": {"B": {"count": 5, "shortest_Å": 2.48, "mean_Å": 2.51}, "Zr": {"count": 6, "shortest_Å": 3.01, "mean_Å": 3.17}}, "charge_e": 0.87, "volume_Å³": 3.5, "moment_μB": 0.0}, "at_the_start": {"neighbours": {"B": {"count": 2, "shortest_Å": 2.36, "mean_Å": 2.46}, "Zr": {"count": 5, "shortest_Å": 3.03, "mean_Å": 3.17}}, "charge_e": 0.88, "volume_Å³": 3.6, "moment_μB": 0.0, "atoms_near": "B 0.62 -1.64 1.59; B 0.45 -2.52 0.17; B 0.16 -0.39 2.58; B 1.54 1.85 1.03; B -1.57 0.30 2.12; B -2.54 -0.40 -0.70; B -1.57 0.10 -2.17; B -2.53 0.68 0.82; B 0.93 1.20 2.34; B -0.66 1.68 -2.33; Zr -1.96 -2.00 1.17; Zr 1.71 2.25 -1.29; B 2.33 -1.98 -0.61; Zr -1.17 -2.37 -1.76; Zr -0.96 2.84 1.13; Zr 0.82 -0.18 -3.23; B -0.53 1.16 3.18; B -0.53 3.22 -1.42; B 1.91 -2.04 -2.22"}, "at_the_top": {"neighbours": {"B": {"count": 5, "shortest_Å": 2.13, "mean_Å": 2.3}, "Zr": {"count": 2, "shortest_Å": 3.01, "mean_Å": 3.11}}, "charge_e": 0.87, "volume_Å³": 3.6, "moment_μB": 0.0, "atoms_near": "B -0.90 -1.54 1.16; B 0.11 2.15 0.61; B -0.47 1.32 1.84; B 0.95 -1.84 -1.17; B -1.20 -0.22 2.08; B -0.98 -2.37 -0.32; B 1.72 2.42 0.24; Zr 0.29 2.42 -1.77; B 1.24 2.13 1.97; B 2.61 -1.72 -0.59; Zr 2.19 -0.03 -2.34; B 0.50 -1.89 -2.76; B -2.98 0.48 1.60; B -1.95 1.32 2.67; B -1.24 -3.11 1.28"}, "moving_most_across_the_top": "the guest", "at_the_end": {"neighbours": {"B": {"count": 5, "shortest_Å": 2.44, "mean_Å": 2.5}, "Zr": {"count": 3, "shortest_Å": 3.26, "mean_Å": 3.34}}, "charge_e": 0.89, "volume_Å³": 3.6, "moment_μB": 0.0}, "jump_Å": 2.97, "neighbours_left_behind": 6, "other_atoms_that_moved_over_1_Å": [], "band": [[0.0, 0.0], [0.5, 0.06], [1.1, 0.19], [1.5, 0.24], [1.8, 0.21], [2.2, 0.11], [2.6, -0.02], [3.0, -0.08]], "moved_with_spin": false, "rise_in_the_cell's_pressure_from_start_to_top_GPa": 0.46, "estimated_change_at_a_relaxed_volume_eV": {"barrier": 0.0}}}, {"hop": 3, "cell": 2, "between_sites_of": "Zr", "barrier_eV": {"r²SCAN": 0.31, "PBEsol": 0.41, "RPBE": 0.32}, "end_over_start_eV": {"r²SCAN": -0.4, "PBEsol": -0.36, "RPBE": -0.33}, "substitution_energy_eV": {"r²SCAN": 1.77, "PBEsol": 1.91, "RPBE": 1.73}, "binding_to_the_vacancy_eV": {"r²SCAN": -0.01, "PBEsol": -0.01, "RPBE": 0.0}, "activation_over_the_host's_own_atom_eV": {"r²SCAN": -1.23, "PBEsol": -1.29, "RPBE": -1.25}, "barrier_of_the_host's_own_atom_eV": {"r²SCAN": 1.54, "PBEsol": 1.71, "RPBE": 1.58}, "vacancy's_formation_energy_with_no_guest_eV": {"r²SCAN": 5.12, "PBEsol": 5.4, "RPBE": 4.78}, "log10_of_the_hop's_rate_per_s": {"100 °C": {"r²SCAN": 8.8, "PBEsol": 7.3, "RPBE": 8.5, "spread": 1.5}, "400 °C": {"r²SCAN": 10.9, "PBEsol": 10.1, "RPBE": 10.7, "spread": 0.8}}, "in_r²SCAN": {"with_no_vacancy": {"distance_from_the_site_Å": 0.1, "neighbours": {"B": {"count": 6, "shortest_Å": 2.32, "mean_Å": 2.42}, "Zr": {"count": 5, "shortest_Å": 2.91, "mean_Å": 3.02}}, "charge_e": 0.86, "volume_Å³": 3.1, "moment_μB": 0.0}, "at_the_start": {"neighbours": {"B": {"count": 7, "shortest_Å": 2.32, "mean_Å": 2.4}, "Zr": {"count": 4, "shortest_Å": 2.91, "mean_Å": 3.01}}, "charge_e": 0.86, "volume_Å³": 3.2, "moment_μB": 0.0, "atoms_near": "B 1.88 -0.48 -1.28; B 1.15 0.99 -1.77; B -0.95 -1.90 1.03; B -2.23 -0.79 0.54; B 1.19 0.24 2.13; B -0.01 -2.43 -0.40; B 0.34 1.63 1.82; B -0.07 2.20 -1.71; B -1.17 2.18 1.30; B -0.85 2.70 -0.30; Zr -1.18 -0.07 2.66; Zr -2.57 0.94 -1.24; Zr 2.75 1.17 0.46; Zr -0.04 -1.48 -2.71"}, "at_the_top": {"neighbours": {"B": {"count": 4, "shortest_Å": 2.1, "mean_Å": 2.16}, "Zr": {"count": 3, "shortest_Å": 2.86, "mean_Å": 3.02}}, "charge_e": 0.85, "volume_Å³": 3.3, "moment_μB": 0.0, "atoms_near": "B -0.86 -1.75 -0.79; B 0.50 1.08 1.80; B 1.24 0.38 -1.74; B -1.74 -1.19 0.65; B 0.38 1.76 -2.12; B -0.36 2.43 1.44; Zr 2.07 1.98 0.09; B -2.97 -0.05 0.18; Zr -1.88 0.70 2.23; B 2.14 0.57 2.16; B 2.87 -0.02 -1.22; Zr -0.74 -0.71 -3.03; B 0.43 -2.96 -1.17; B -1.46 -1.72 2.31"}, "moving_most_across_the_top": "the guest", "at_the_end": {"neighbours": {"B": {"count": 3, "shortest_Å": 2.42, "mean_Å": 2.49}, "Zr": {"count": 4, "shortest_Å": 3.23, "mean_Å": 3.34}}, "charge_e": 0.89, "volume_Å³": 3.6, "moment_μB": 0.0}, "jump_Å": 2.98, "neighbours_left_behind": 9, "other_atoms_that_moved_over_1_Å": [], "band": [[0.0, 0.0], [0.6, 0.18], [1.1, 0.35], [1.7, 0.18], [2.0, -0.05], [2.5, -0.28], [3.0, -0.36]], "moved_with_spin": false, "rise_in_the_cell's_pressure_from_start_to_top_GPa": 0.4, "estimated_change_at_a_relaxed_volume_eV": {"barrier": 0.02}}}, {"hop": 4, "cell": 3, "between_sites_of": "Zr", "barrier_eV": {"r²SCAN": 0.18, "PBEsol": 0.18, "RPBE": 0.19}, "end_over_start_eV": {"r²SCAN": -0.08, "PBEsol": -0.08, "RPBE": -0.03}, "substitution_energy_eV": {"r²SCAN": 1.28, "PBEsol": 1.44, "RPBE": 1.27}, "binding_to_the_vacancy_eV": {"r²SCAN": 0.05, "PBEsol": 0.04, "RPBE": 0.06}, "activation_over_the_host's_own_atom_eV": {"r²SCAN": -0.72, "PBEsol": -0.6, "RPBE": -0.79}, "barrier_of_the_host's_own_atom_eV": {"r²SCAN": 0.85, "PBEsol": 0.74, "RPBE": 0.92}, "vacancy's_formation_energy_with_no_guest_eV": {"r²SCAN": 3.72, "PBEsol": 4.1, "RPBE": 3.45}, "log10_of_the_hop's_rate_per_s": {"100 °C": {"r²SCAN": 10.5, "PBEsol": 10.5, "RPBE": 10.4, "spread": 0.1}, "400 °C": {"r²SCAN": 11.8, "PBEsol": 11.8, "RPBE": 11.7, "spread": 0.1}}, "in_r²SCAN": {"with_no_vacancy": {"distance_from_the_site_Å": 0.1, "neighbours": {"B": {"count": 7, "shortest_Å": 2.14, "mean_Å": 2.32}, "Zr": {"count": 6, "shortest_Å": 2.84, "mean_Å": 3.17}}, "charge_e": 0.85, "volume_Å³": 3.0, "moment_μB": 0.0}, "at_the_start": {"neighbours": {"B": {"count": 6, "shortest_Å": 2.13, "mean_Å": 2.31}, "Zr": {"count": 5, "shortest_Å": 2.84, "mean_Å": 3.18}}, "charge_e": 0.86, "volume_Å³": 3.2, "moment_μB": 0.0, "atoms_near": "B -0.05 0.06 2.13; B 0.16 -0.53 -2.17; B 1.56 0.38 -1.62; B -1.53 0.71 1.53; B -1.47 0.10 -1.94; B 0.77 -1.61 1.75; B -0.06 -2.56 0.67; B 2.63 0.48 -0.36; Zr 1.82 -1.98 -0.92; B -2.85 -0.23 0.80; Zr -1.25 -2.49 -1.45; Zr -0.12 2.06 -2.47; Zr -2.60 2.01 -0.45; Zr 2.64 0.04 2.12; B -1.75 2.40 1.85; Zr -1.58 -1.73 2.72"}, "at_the_top": {"neighbours": {"B": {"count": 4, "shortest_Å": 2.2, "mean_Å": 2.29}, "Zr": {"count": 4, "shortest_Å": 2.94, "mean_Å": 3.19}}, "charge_e": 0.87, "volume_Å³": 3.8, "moment_μB": 0.0, "atoms_near": "B -0.45 -1.03 1.90; B 1.15 -0.62 -1.79; B -1.93 -0.37 1.31; B 2.25 -0.55 -0.54; B -0.26 -1.52 -2.29; Zr -0.55 1.04 -2.69; B -1.89 -0.92 -2.11; B -2.17 1.33 1.65; B 0.37 -2.68 1.57; Zr 2.24 -1.03 1.94; Zr -3.04 0.95 -0.65; B 3.20 0.56 0.37; B -1.81 2.79 0.63; Zr 1.37 -2.96 -1.04; B 0.17 -0.98 3.40; B -1.72 2.82 -1.29; Zr 2.42 1.41 -2.18; B -3.26 -1.30 0.59"}, "moving_most_across_the_top": "the guest", "at_the_end": {"neighbours": {"B": {"count": 3, "shortest_Å": 2.43, "mean_Å": 2.47}, "Zr": {"count": 2, "shortest_Å": 3.24, "mean_Å": 3.29}}, "charge_e": 0.9, "volume_Å³": 4.1, "moment_μB": 0.0}, "jump_Å": 3.36, "neighbours_left_behind": 11, "other_atoms_that_moved_over_1_Å": [], "band": [[0.0, 0.0], [0.4, 0.04], [0.9, 0.15], [1.1, 0.17], [1.6, 0.12], [2.2, 0.01], [2.8, -0.06], [3.4, -0.1]], "moved_with_spin": false, "rise_in_the_cell's_pressure_from_start_to_top_GPa": -0.1, "estimated_change_at_a_relaxed_volume_eV": {"barrier": 0.0}}}], "run_times": ["r²SCAN relaxations and elastic bands in our DFT code, for a hop into a vacancy, 4 runs (119 atoms): 21 to 36 s each on one H200.", "searches for lower electronic states, and single points in r²SCAN, PBEsol and RPBE, in our DFT code, 5 runs (119 to 120 atoms): 20 to 60 s each on one H200.", "a search for paths on the learned potential PET-MAD-S 1.6, 4 runs (119 atoms): 567 to 678 s each on 4 vCPUs (AMD EPYC, Intel Xeon).", "r²SCAN relaxations and elastic bands in our DFT code, for a hop into a vacancy, 4 runs (119 atoms): 22 to 42 s each on one H100.", "searches for lower electronic states, and single points in r²SCAN, PBEsol and RPBE, in our DFT code, 10 runs (119 to 120 atoms): 22 to 63 s each on one H100.", "r²SCAN relaxations in our DFT code, of a guest on the host's site, 4 runs (120 atoms): 82 to 114 s each on 8 vCPUs (AMD EPYC 9755).", "r²SCAN relaxation of an element's crystal in our DFT code, 2 runs (1 to 2 atoms): 8 to 12 s each on 8 vCPUs (AMD EPYC).", "PBEsol relaxation of an element's crystal in our DFT code, 2 runs (1 to 2 atoms): 7 to 8 s each on 8 vCPUs (AMD EPYC).", "RPBE relaxation of an element's crystal in our DFT code, 2 runs (1 to 2 atoms): 6 to 9 s each on 8 vCPUs (AMD EPYC)."]}